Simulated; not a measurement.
{"formula": "C16H12N2O2", "space_group": "P2_1/c", "property": "effective masses", "method": {"name": "r²SCAN+rVV10 without spin–orbit coupling or phonons, as the bare bands' conductivity masses, averaged over each edge's carriers at 300 K", "program": "The DFT code and BoltzTraP2 26.3.1"}, "notes": ["A carrier's mass is the harmonic mean over directions.", "The distance to the next band is the least at one k-point, among the states within 0.1 eV of the edge.", "A density-of-states mass gives the effective density of states at 300 K, and can lie under the conductivity mass where a band isn't parabolic.", "Values are capped at 50 mₑ. A heavier mass is only rough, and the interpolation's noise can make it far too light.", "Coordinates of k are in the reciprocal axes of the conventional cell.", "The remaining notes are on the crystal's structure and ground state.", "In a crystal of molecules, the gap in r²SCAN+rVV10 was typically 35 to 45% narrower than by G₀W₀ in our tests."], "structure": {"cell": {"a": 5.859, "b": 3.71, "c": 26.453, "beta": 98.76}, "sites": [["C", "4e", 0.0044, 0.1406, 0.1411], ["C", "4e", 0.0669, 0.0978, 0.0501], ["C", "4e", 0.0769, 0.2659, 0.6915], ["C", "4e", 0.1423, 0.0796, 0.9665], ["C", "4e", 0.143, 0.2033, 0.1031], ["C", "4e", 0.2934, 0.1083, 0.7055], ["C", "4e", 0.3608, 0.1301, 0.618], ["C", "4e", 0.4345, 0.0423, 0.6692], ["H", "4e", 0.034, 0.6842, 0.28], ["H", "4e", 0.1635, 0.5167, 0.3692], ["H", "4e", 0.2603, 0.1512, 0.9405], ["H", "4e", 0.3525, 0.0335, 0.745], ["H", "4e", 0.421, 0.1357, 0.5497], ["H", "4e", 0.3974, 0.0829, 0.3209], ["O", "4e", 0.502, 0.0493, 0.584], ["N", "4e", 0.2056, 0.1728, 0.015]], "relaxed_in": "r²SCAN+rVV10", "starting_structure": "a measured one from the Crystallography Open Database"}, "values": {"electron_mass_mₑ": 9.3, "electron_masses_by_direction_mₑ": {"along b": 5.4, "along a": 7.3, "normal to the ab plane": "over 50"}, "electron_density_of_states_mass_mₑ": 7.3, "effective_density_of_conduction_states_at_300_K_per_cm3": 5e+20, "conduction_bottom_at": "zone-boundary point k = (0.5, 0.5, 0)", "distance_to_the_next_conduction_band_eV": 0.0, "hole_mass_mₑ": 3.8, "hole_masses_by_direction_mₑ": {"along b": 1.7, "at 11° from c": 7.6, "at 11° from the normal to the bc plane": 13}, "hole_density_of_states_mass_mₑ": 3.6, "effective_density_of_valence_states_at_300_K_per_cm3": 1.7e+20, "valence_top_at": "Γ", "distance_to_the_next_valence_band_eV": 0.0}, "ground_state": {"method": "r²SCAN+rVV10", "program": "dft", "energy_above_hull_meV_per_atom": 205, "magnetic_order": "none"}, "notes_on_the_results": {"notes": ["Electrons, whose edge lies at the zone-boundary point k = (0.5, 0.5, 0): 5.42 mₑ along b, 7.32 along a and 1800 normal to the ab plane, with a harmonic mean of 9.33. Their density-of-states mass, with all bands and valleys, is 7.35 mₑ. Two bands meet at the edge, to within 5 meV.", "The remaining notes are on the crystal's structure and ground state.", "Its volume ends 7% smaller than in the measured structure from which it began. The calculation leaves out thermal and zero-point expansion."], "on_the_method": {"known_error": "We have no test on crystals of molecules or on bands as narrow as its electrons' and holes', whose masses depend strongly on the functional, and whose real carriers often hop as small polarons."}}, "run_times": {"this_property": ["r²SCAN+rVV10 single point with band energies, 6 runs (64 atoms, 24 k-points): from 8 s (bands at 1 k-point) to 98 s (bands at 320 k-points) on 16 vCPUs (Intel Xeon), summing to 4.8 min.", "BoltzTraP2, band interpolation and Boltzmann transport (64 atoms, 8 bands, 163 irreducible k-points): 3 s on 4 vCPUs (Intel Xeon).", "Together these used 77 vCPU-minutes."]}}